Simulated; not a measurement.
{"formula": "Li2CuO2", "space_group": "Immm", "property": "surface energy and band edges", "of": {"face": "(0 1 1)", "termination": "Li, with O at 0.50 Å beneath it as cut"}, "method": {"name": "r²SCAN on a slab, with HSE06 for the band edges that are marked so", "program": "our DFT code", "known_error": "Magnets with a gap are untested, and on ten faces of other crystals ionisation energies were on average 0.8 eV too low in r²SCAN and 0.4 eV off in HSE06, and up to 1.7 and 1.1 too low."}, "notes": ["The slab was started in the crystal's magnetic order, and no other was tried at the face.", "The moments are sizes, for each element's outermost atoms, however deep those lie. Each is within a sphere whose radius is about 0.4 of its atom's shortest bond, so a change in that bond at the face changes the value by that alone.", "The cut breaks 14.1 Li–O (1.93 Å) bonds per nm², for the two new faces together.", "The slab's atoms weren't shaken in DFT, so any distortion that orders the orbitals at the face may have been missed. In our tests with a U on six faces whose ions have a choice of orbitals, shaking lowered two surface energies, by 12 and 23%.", "The slab is bare and stoichiometric. A learned potential (PET-OMat) chose its cut and starting positions, from which r²SCAN relaxed it, with its middle held. A reconstruction may have been missed.", "The remaining notes are on the crystal's structure and ground state.", "r²SCAN can choose the wrong magnetic order, or give one to a crystal that really has none."], "caution": "The crystal's structure or ground state is in some doubt; see the notes after the results.", "structure": {"cell": {"a": 2.859, "b": 3.661, "c": 9.255}, "sites": [["Li", "4i", 0, 0, 0.289], ["Cu", "2a", 0, 0, 0], ["O", "4j", 0.5, 0, 0.1435]], "relaxed_in": "r²SCAN", "starting_structure": "a measured one from the Crystallography Open Database", "slab": {"atoms": 60, "thickness_A": 20.4, "surface_cell": {"a": 2.86, "b": 9.95, "gamma": 90.0}}}, "values": {"surface_energy_J_per_m2": 0.63, "ionisation_energy_eV": 3.32, "electron_affinity_eV": 2.01, "ionisation_energy_hse06_eV": 4.26, "electron_affinity_hse06_eV": 0.78, "gap_at_face_eV": 1.31, "tensile_surface_stress_averaged_over_directions_N_per_m": -0.1, "outer_atoms_move_out_from_slab_middle_A": {"Li": -0.12}, "moment_within_spheres_of_topmost_atoms_μB": {"Cu": 0.64}, "their_moment_within_spheres_in_the_crystal_μB": {"Cu": 0.64}}, "ground_state": {"method": "r²SCAN", "program": "our DFT code", "energy_above_hull_meV_per_atom": 0, "magnetic_order": "antiferromagnetic"}, "notes_on_the_results": {"notes": ["The remaining notes are on the crystal's structure and ground state.", "An estimate puts this formula's other structure higher. It rests on a stored DFT result in VASP's r²SCAN+rVV10, shifted by a fit to the scale of our DFT code's r²SCAN. Only the shift depends on a structure that a learned potential relaxed.", "Without a U, the gap in r²SCAN of a compound with moments on an open d shell can be several times too narrow."]}, "run_times": {"this_property": ["The learned potential PET-OMat, first guess at the structure, which DFT may not use (10 atoms): 10 s on 4 vCPUs (Intel Xeon).", "The learned potential PET-OMat, screening and relaxations of candidate slabs, 3 runs (at most 96 atoms): from 63 s (1 face) to 3.3 min (14 faces) on 16 vCPUs (AMD EPYC), summing to 5.9 min.", "Our DFT code, r²SCAN relaxation in a fixed cell (40 atoms, 12 k-points, spin-polarised, cell with vacuum, 4 steps): 4 s on one H100 GPU.", "Our DFT code, r²SCAN relaxation in a fixed cell, 5 runs (spin-polarised, cell with vacuum): from 34 s (60 atoms, 12 k-points, 2 steps) to 81 s (60 atoms, 21 k-points, 7 steps) on 16 vCPUs, summing to 4.8 min.", "Our DFT code, r²SCAN relaxation in a fixed cell, 2 runs (10 k-points, spin-polarised, cell with vacuum, 6 steps): 2.5 min (40 atoms) and 3.1 min (50 atoms) on 4 vCPUs (Intel Xeon Platinum 8488C).", "Our DFT code, r²SCAN single point, 6 runs (spin-polarised): from 6 s (10 atoms, 168 k-points) to 88 s (40 atoms, 21 k-points, cell with vacuum) on 4 vCPUs, summing to 3.7 min.", "Our DFT code, r²SCAN single point, 11 runs (spin-polarised, cell with vacuum): from 14 s (40 atoms, 10 k-points) to 73 s (60 atoms, 24 k-points) on 16 vCPUs (AMD EPYC), summing to 6.0 min.", "Our DFT code, r²SCAN single point with band energies, 4 runs (spin-polarised, cell with vacuum): from 57 s (60 atoms, 21 k-points, bands at 27 k-points) to 96 s (60 atoms, 24 k-points, bands at 21 k-points) on 16 vCPUs (AMD EPYC), summing to 5.3 min.", "Our DFT code, r²SCAN single point with band energies (10 atoms, 72 k-points, bands at 1 k-point, spin-polarised): 5 s on 4 vCPUs (AMD EPYC).", "Our DFT code, HSE06 single point with band energies (10 atoms, 72 k-points, bands at 8 k-points, spin-polarised): 17 s on 16 vCPUs (AMD EPYC).", "Our DFT code, HSE06 single point, 4 runs (10 k-points, spin-polarised, cell with vacuum): from 1.8 min (40 atoms) to 3.8 min (50 atoms) on 16 vCPUs (AMD EPYC), summing to 10 min.", "Together these used 9.3 vCPU-hours and 4 s of an H100.", "These runs were for 4 cuts of its faces together."]}}